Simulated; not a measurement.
{"formula": "Sc2(SeO3)3·3H2O", "space_group": "R3c", "property": "electric field gradients and quadrupole couplings", "method": {"name": "r²SCAN", "program": "dft", "known_error": "In our tests on 74 crystals, 83 quadrupole couplings of various elements lay typically 10% from the measured ones, and within 25% four times in five, though small ones can be far off."}, "notes": ["The gradients are for atoms at rest. Vzz is the tensor's principal value of largest size. A coupling is the size of eQVzz/h, for the isotope's tabulated quadrupole moment Q (Stone, IAEA, INDC(NDS)-0833, 2021). A site's number counts its element's sites in the structure's order.", "Our tests had no ²H. Where water or a CH₃, NH₃ or NH₄ group turns, a measured coupling is an average, and can be far smaller.", "The remaining notes are on the crystal's structure and ground state.", "The gap in r²SCAN is typically 20 to 30% too narrow, by our tests."], "structure": {"cell": {"a": 9.664, "c": 20.813}, "sites": [["Sc", "6a", 0, 0, 0], ["Sc", "6a", 0, 0, 0.2358], ["H", "18b", 0.0307, 0.4457, 0.1075], ["H", "18b", 0.1199, 0.2038, 0.3912], ["Se", "18b", 0.1636, 0.3871, 0.2835], ["O", "18b", 0.0641, 0.1955, 0.4311], ["O", "18b", 0.05, 0.2058, 0.7898], ["O", "18b", 0.1845, 0.4694, 0.7187], ["O", "18b", 0.182, 0.4759, 0.8446]], "relaxed_in": "r²SCAN", "starting_structure": "a measured one from the Crystallography Open Database"}, "values": {"sites": {"Sc1": {"Vzz_1e21_V_per_m2": -0.55, "asymmetry": 0.0, "Vzz_axis": "along c", "isotope": "45Sc", "quadrupole_coupling_size_MHz": 2.9, "highest_NQR_line_MHz": 0.622}, "Sc2": {"Vzz_1e21_V_per_m2": 0.76, "asymmetry": 0.0, "Vzz_axis": "along c", "isotope": "45Sc", "quadrupole_coupling_size_MHz": 4.07, "highest_NQR_line_MHz": 0.871}, "H1": {"Vzz_1e21_V_per_m2": 3.34, "asymmetry": 0.14, "isotope": "2H", "quadrupole_coupling_size_MHz": 0.231, "highest_NQR_line_MHz": 0.182}, "H2": {"Vzz_1e21_V_per_m2": 3.88, "asymmetry": 0.13, "isotope": "2H", "quadrupole_coupling_size_MHz": 0.268, "highest_NQR_line_MHz": 0.21}, "Se": {"Vzz_1e21_V_per_m2": -34.8, "asymmetry": 0.03}, "O1": {"Vzz_1e21_V_per_m2": -14.8, "asymmetry": 0.72, "isotope": "17O", "quadrupole_coupling_size_MHz": 9.17, "highest_NQR_line_MHz": 2.54}, "O2": {"Vzz_1e21_V_per_m2": 13.3, "asymmetry": 0.04, "isotope": "17O", "quadrupole_coupling_size_MHz": 8.22, "highest_NQR_line_MHz": 2.47}, "O3": {"Vzz_1e21_V_per_m2": 13.3, "asymmetry": 0.11, "isotope": "17O", "quadrupole_coupling_size_MHz": 8.25, "highest_NQR_line_MHz": 2.47}, "O4": {"Vzz_1e21_V_per_m2": 13.9, "asymmetry": 0.08, "isotope": "17O", "quadrupole_coupling_size_MHz": 8.6, "highest_NQR_line_MHz": 2.58}}}, "ground_state": {"method": "r²SCAN", "program": "dft", "energy_above_hull_meV_per_atom": 0, "magnetic_order": "none"}, "run_times": {"this_property": ["r²SCAN single point with electric field gradients (46 atoms, 80 k-points): 19 s on 16 vCPUs (AMD EPYC)."]}}